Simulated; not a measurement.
{"formula": "Mg4PdSn2", "space_group": "Cmmm", "property": "relaxed structure and formation energy", "method": {"name": "r²SCAN", "program": "dft", "known_error": "On alloys and other crystals with few anions or none in our tests, it missed measured formation enthalpies by 0.05 eV per atom and volumes by 1.5% on average. Its competing phases and elements may have used any of our builds. Put on one zero, their energies agreed within 0.13 meV per atom in nine of ten, but about one magnetic run in fifty ended in another state."}, "notes": ["A learned potential took the relaxation's first steps, and DFT finished it. No distortion of lower symmetry was looked for, except any that an order of spins or orbitals brings, so the crystal may be unstable against one.", "The values with spin–orbit coupling rest on a further run, with no atom moved. All the others leave it out.", "The hull is built from a list of measured and predicted phases of these elements, in the same method. Most of those were relaxed by a learned potential and then loosely by DFT, which in a few left the potential's cell as it was.", "In our tests the cohesive energies of 22 transition metals missed by 0.4 eV per atom on average, and a compound carries its elements' errors in proportion.", "The states at the Fermi level are averaged over about 0.1 eV.", "A label such as Mg1 counts that element's sites, in the structure's order.", "The formation energy is relative to hcp Mg, fcc Pd (ferromagnetic in r²SCAN, unlike the real metal; the moments lower that metal by about 10 meV per Pd atom) and grey Sn.", "Our list of phases has no other structure of this formula, so none was compared.", "r²SCAN puts grey tin, the reference for Sn, about 0.1 eV per atom too far below white tin, the metal (against the real difference in Mehl et al., arXiv:2010.07168). So a metal's formation energy can be about 0.1 eV too high for each Sn atom, as our fit to measured intermetallics also finds, with a wide scatter. That changes its energy above the hull only where elemental Sn is a competing phase."], "values": {"formation_energy_eV_per_atom": -0.251, "energy_above_hull_meV_per_atom": 138, "cohesive_energy_eV_per_atom": 2.75, "band_gap_eV": 0.0, "states_at_fermi_level_per_eV_per_atom": 0.31, "unenhanced_sommerfeld_coefficient_mJ_per_K2_per_mol_of_atoms": 0.72, "density_g_per_cm3": 4.83, "volume_Å3_per_atom": 21.66, "magnetic_order": "none", "formation_energy_with_spin_orbit_eV_per_atom": -0.25, "band_gap_with_spin_orbit_eV": 0.0, "states_at_fermi_level_with_spin_orbit_per_eV_per_atom": 0.31, "dimensions_of_bonding": 3, "is_polar": false, "nearest_neighbours_Å": {"Mg–Pd": 2.84, "Mg–Sn": 2.91}, "neighbours": {"Mg1": "2 Pd at 2.92 Å, 4 Mg at 3.03 Å and 4 Sn at 3.07 Å", "Mg2": "2 Pd at 2.84 Å, 4 Sn (2 at 2.91 and 2 at 2.99 Å) and 4 Mg at 3.03 Å", "Pd": "8 Mg (4 at 2.84 and 4 at 2.92 Å) and 4 Sn at 3.22 Å [cuboctahedron]", "Sn": "8 Mg (2 at 2.91, 2 at 2.99 and 4 at 3.07 Å), 2 Pd at 3.22 Å and 1 Sn at 3.50 Å"}, "lowest_mixture_of_other_formulas": [{"formula": "Mg2Sn", "space_group": "Fm-3m", "share_of_atoms": 0.686, "formation_energy_eV_per_atom": -0.26, "structure_is_from": "the Materials Project"}, {"formula": "Mg2Pd3Sn2", "space_group": "R3m", "share_of_atoms": 0.2, "formation_energy_eV_per_atom": -0.64, "structure_is_from": "OQMD"}, {"formula": "MgPd", "space_group": "Pm-3m", "share_of_atoms": 0.114, "formation_energy_eV_per_atom": -0.717, "structure_is_from": "the Materials Project"}], "energy_above_that_mixture_meV_per_atom": 138}, "structure": {"cell": {"a": 8.134, "b": 8.368, "c": 4.455}, "sites": [["Mg", "4e", 0.25, 0.25, 0], ["Mg", "4j", 0, 0.2105, 0.5], ["Pd", "2a", 0, 0, 0], ["Sn", "4h", 0.2851, 0, 0.5]], "relaxed_in": "r²SCAN", "before_relaxation": {"source": "a calculated one from the Alexandria database", "space_group": "Cmmm", "cell": {"a": 8.226, "b": 8.425, "c": 4.463}, "sites": [["Mg", "4e", 0.25, 0.25, 0], ["Mg", "4j", 0, 0.2083, 0.5], ["Pd", "2a", 0, 0, 0], ["Sn", "4h", 0.2882, 0, 0.5]]}}, "notes_on_the_results": {"notes": ["No moments survive from a start with parallel spins."]}, "run_times": {"relaxation_and_ground_state": ["The learned potential PET-MAD, first guess at the structure, which DFT may not use (7 atoms): 13 s on 4 vCPUs (Intel Xeon).", "r²SCAN single point, 4 runs (7 atoms): from 10 s (200 k-points, light settings) to 26 s (75 k-points, spin-polarised) on 4 vCPUs (Intel Xeon), summing to 74 s.", "r²SCAN relaxation, 2 runs (7 atoms): 20 s (250 k-points, 6 steps) and 21 s (600 k-points, 7 steps) on 16 vCPUs (Intel Xeon).", "r²SCAN single point with band energies (7 atoms, 300 k-points, bands at 226 k-points): 8 s on 16 vCPUs (Intel Xeon).", "r²SCAN single point with density of states (7 atoms, 128 k-points, 1,024-point k-mesh for the density of states): 15 s on 4 vCPUs (Intel Xeon).", "r²SCAN+SOC single point with density of states (7 atoms, 128 k-points, 1,024-point k-mesh for the density of states): 22 s on 16 vCPUs (Intel Xeon).", "Together these used 26 vCPU-minutes."]}}